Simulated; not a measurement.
{"formula": "Ag2SbSeS2", "space_group": "Cmc2_1", "property": "plasma frequency and Fermi velocity", "method": {"name": "r²SCAN+rVV10", "program": "The DFT code and BoltzTraP2 26.3.1", "known_error": "In our tests on 28 metals, its plasma frequencies missed the measured ones by 13% in the median and were mostly too high, most of all in the magnets Fe and FeSn, at 1.7 and 2.6 times the measured."}, "notes": ["BoltzTraP2 interpolated the bands from 2212 irreducible k-points. The sums over the Fermi surface are at 300 K, without spin–orbit coupling. The plasma frequency is Drude's, unscreened. All electrons are taken to have one mean free path λ, which isn't calculated. Correlations that make electrons heavier are left out."], "structure": {"cell": {"a": 11.975, "b": 6.86, "c": 7.395}, "sites": [["Ag", "8b", 0.182, 0.2028, 0], ["Sb", "4a", 0, 0.2875, 0.4593], ["Se", "4a", 0, 0.3625, 0.85], ["S", "8b", 0.1624, 0.1339, 0.3295]], "relaxed_in": "r²SCAN+rVV10", "starting_structure": "a calculated one from the Alexandria database"}, "values": {"plasma_frequency_eV": 1.32, "rms_fermi_velocity_1e5_m_per_s": 2.0, "resistivity_times_mean_free_path_1e-16_ohm_m2": 62.3, "lowest_plasma_frequency_eV": 0.39, "highest_plasma_frequency_eV": 2.13, "resistivity_times_mean_free_path_along_best_axis_1e-16_ohm_m2": 25.5, "resistivity_times_mean_free_path_along_worst_axis_1e-16_ohm_m2": 469}, "ground_state": {"method": "r²SCAN+rVV10", "program": "dft", "energy_above_hull_meV_per_atom": 119, "magnetic_order": "none"}, "notes_on_the_results": {"notes": ["The plasma frequency is 2.13 eV along c, 0.72 along b and 0.39 along a, with a root mean square of 1.32. On their own k-mesh, these sums have 0.42 states per eV and atom at the Fermi level.", "The resistivity times λ is 25.5 × 10⁻¹⁶ Ω m² along c, 148 along b and 469 along a, with a harmonic mean of 62.3."]}, "run_times": {"this_property": ["r²SCAN+rVV10 single point with band energies, 10 runs (12 atoms, 144 k-points): from 15 s (bands at 52 k-points) to 93 s (bands at 1,106 k-points) on 16 vCPUs, summing to 8.2 min.", "BoltzTraP2, band interpolation and Boltzmann transport, 5 runs (12 atoms, 4 bands): from 2 s (310 irreducible k-points) to 22 s (2,212 irreducible k-points) on 4 vCPUs (Intel Xeon), summing to 34 s.", "Together these used 2.2 vCPU-hours."]}}